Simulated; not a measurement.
{"formula": "HoN", "space_group": "Fm-3m", "property": "an insulator's quasiparticle gap, as photoemission measures it", "method": {"name": "a repeat of G₀W₀, starting from the crystal as relaxed in r²SCAN", "program": "Our DFT code for the ground state", "settings": {"start": "r²SCAN"}, "as_run": ["VASP couldn't repeat G₀W₀ from r²SCAN. VASP has no PAW file for GW of Ho."], "the_first_calculation_in_general": "One step of many-body perturbation theory corrects a starting functional's band edges for screened exchange and correlation. Excitons, phonons and spin–orbit coupling, which usually lower absorption edges, are left out. Started from r²SCAN it averaged 0.1 eV above 24 simple solids' measured gaps, and started from HSE06 0.3, scattering by 0.2. From r²SCAN, shallow filled d levels left gaps too narrow, by 1.4 eV in CuCl and 0.5 in ZnO, probably partly because our basis is incomplete. Our DFT code calculates the quasiparticle levels. Our own scripts extrapolate them in plane waves and k-points, interpolate the corrections onto the crystal's denser bands, and for heavy atoms may estimate spin–orbit coupling from its effect in r²SCAN.", "caveats": ["Our PAW files hold the 4f electrons of Ho in the core, as those of a trivalent ion, so its 4f moments and levels are left out unless a method treats that shell by name."]}, "values": {}, "structure": {"cell": {"a": 4.85}, "sites": [["Ho", "4a", 0, 0, 0], ["N", "4b", 0.5, 0.5, 0.5]], "relaxed_in": "r²SCAN", "starting_structure": "a measured one from the Crystallography Open Database"}, "notes_on_the_results": {"notes": ["VASP couldn't repeat G₀W₀ from r²SCAN. VASP has no PAW file for GW of Ho."]}}